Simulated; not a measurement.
{"formula": "Sr3Pd7Cu2", "space_group": "R-3m", "property": "Bader charges", "method": {"name": "r²SCAN, with Bader's analysis of the density", "program": "our DFT code", "known_error": "In our tests on over 100 crystals, our DFT code's and VASP's mean charges of an element differed by 0.01 e in the median, and by about 0.3 e at most, in perchlorates, where our DFT code's match a calculation with all the electrons."}, "notes": ["Sites are numbered by element in the order of the structure's list, and are given only where an element's atoms differ by 0.05 e or more.", "A Bader charge is not an oxidation state: in a salt it's usually smaller, and in an alloy it also counts how the atoms share the space.", "Our own script averages the atoms' charges, and gives any maximum of the density on a bond between two like atoms of a non-metal or metalloid to those atoms.", "Electrons between the atoms, as in an electride, count as an atom's unless the density has a maximum there."], "values": {"mean_charges_e": {"Sr": 1.36, "Pd": -0.59, "Cu": 0.04}, "charges_of_unlike_sites_e": {"Sr1": 1.41, "Sr2": 1.34, "Pd1": -0.64, "Pd2": -0.59}, "mean_basin_volumes_Å3": {"Sr": 17.9, "Pd": 20.6, "Cu": 13.9}}, "structure": {"cell": {"a": 5.501, "c": 25.85}, "sites": [["Sr", "3a", 0, 0, 0], ["Sr", "6c", 0, 0, 0.1398], ["Pd", "3b", 0, 0, 0.5], ["Pd", "18h", 0.1665, 0.8335, 0.2545], ["Cu", "6c", 0, 0, 0.3331]], "relaxed_in": "r²SCAN", "starting_structure": "a calculated one from the Alexandria database"}, "ground_state": {"method": "r²SCAN", "program": "our DFT code", "energy_above_hull_meV_per_atom": 0, "magnetic_order": "none"}, "run_times": {"this_property": ["Our DFT code, r²SCAN single point with Bader charges (12 atoms, 500 k-points): 42 s on 4 vCPUs (AMD EPYC)."]}}